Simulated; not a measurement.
{"formula": "Ga2GeSe", "space_group": "I-42d", "property": "surface energy and band edges", "of": {"face": "(1 1 0)", "termination": "Ga, with GeSe at 0.09 Å beneath it as cut"}, "method": {"name": "r²SCAN on a slab, with HSE06 for the band edges that are marked so", "program": "dft", "known_error": "In our tests on ten faces, ionisation energies were on average 0.4 eV off in HSE06 and 0.8 in r²SCAN, and up to 1.1 and 1.7 too low (MgO), and seven faces' affinities 0.3 and 0.4 eV off on average, and up to 0.9 and 1.2; the surface energy is untested."}, "notes": ["The cut breaks 4.3 Ga–Ge (2.42 Å) and 4.3 Ga–Se (2.56 Å) bonds per nm², for the two new faces together.", "The slab is bare and stoichiometric. A learned potential (PET-OMat) chose its cut and starting positions, from which r²SCAN relaxed it, with its middle held. A reconstruction may have been missed."], "structure": {"cell": {"a": 5.728, "c": 11.579}, "sites": [["Ga", "8d", 0.2283, 0.25, 0.125], ["Ge", "4a", 0, 0, 0], ["Se", "4b", 0, 0, 0.5]], "relaxed_in": "r²SCAN", "starting_structure": "a calculated one from the Alexandria database", "slab": {"atoms": 40, "thickness_A": 20.3, "surface_cell": {"a": 7.07, "b": 7.07, "gamma": 110.0}}}, "values": {"surface_energy_J_per_m2": 0.63, "ionisation_energy_eV": 5.09, "electron_affinity_eV": 4.25, "ionisation_energy_hse06_eV": 5.25, "electron_affinity_hse06_eV": 4.05, "gap_at_face_eV": 0.84, "tensile_surface_stress_averaged_over_directions_N_per_m": 0.6, "outer_atoms_move_out_from_slab_middle_A": {"Ga": -0.51}}, "ground_state": {"method": "r²SCAN", "program": "dft", "energy_above_hull_meV_per_atom": 0, "magnetic_order": "none"}, "notes_on_the_results": {"notes": ["The remaining notes are on the crystal's structure and ground state.", "At its size, the gap in r²SCAN is typically 20 to 40% too narrow, by our tests, and can be under half the real one."]}, "run_times": {"this_property": ["The learned potential PET-OMat, first guess at the structure, which DFT may not use (8 atoms): 14 s on 4 vCPUs (AMD EPYC).", "The learned potential PET-OMat, screening and relaxations of candidate slabs, 3 runs (at most 128 atoms): from 66 s (1 face) to 5.5 min (13 faces) on 16 vCPUs, summing to 8.0 min.", "r²SCAN relaxation in a fixed cell, 8 runs (cell with vacuum): from 25 s (24 atoms, 16 k-points, 4 steps) to 2.9 min (48 atoms, 12 k-points, 11 steps) on 16 vCPUs (AMD EPYC), summing to 12 min.", "r²SCAN single point, 9 runs: from 16 s (8 atoms, 144 k-points) to 2.6 min (8 atoms, 1,040 k-points) on 4 vCPUs (AMD EPYC), summing to 7.4 min.", "r²SCAN single point, 14 runs: from 16 s (24 atoms, 25 k-points, cell with vacuum) to 5.6 min (64 atoms, 48 k-points, cell with vacuum) on 16 vCPUs (AMD EPYC), summing to 18 min.", "r²SCAN single point with band energies, 4 runs (cell with vacuum): from 54 s (32 atoms, 25 k-points, bands at 28 k-points) to 2.4 min (64 atoms, 15 k-points, bands at 18 k-points) on 16 vCPUs (AMD EPYC), summing to 6.7 min.", "r²SCAN single point with band energies, 2 runs (8 atoms, bands at 1 k-point): 8 s (75 k-points) and 8 s (5×5×5 k-mesh) on 4 vCPUs (AMD EPYC).", "HSE06 single point with band energies (8 atoms, 75 k-points, bands at 1 k-point): 27 s on 16 vCPUs (AMD EPYC).", "HSE06 single point, 3 runs (cell with vacuum): from 5.8 min (24 atoms, 9 k-points) to 58 min (48 atoms, 6 k-points) on 16 vCPUs (AMD EPYC), summing to 71 min.", "HSE06 single point (48 atoms, 6 k-points, cell with vacuum): 34 min on 32 vCPUs (AMD EPYC).", "Together these used 50 vCPU-hours.", "These runs were for 5 cuts of its faces together."]}}